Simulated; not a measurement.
{"formula": "Ba3Au2In7", "space_group": "R-3m", "property": "optical response and colour of a metal", "method": {"name": "r²SCAN", "program": "dft", "known_error": "In our tests on 21 metals, its reflectance near 633 nm missed the measured one by 4 percentage points in the median, but by 19 to 28 in copper, TiN and AuAl₂, and in an earlier test by 38 in VN."}, "notes": ["The spectrum is that of independent particles, without local fields or spin–orbit coupling. The free electrons' damping isn't calculated, but taken as 0.1 eV. The transitions between bands are smeared by 0.1 eV, and their lifetimes, which would smooth peaks and dips, are left out.", "A reflectance is a flat surface's at normal incidence, and the colour is that of its mirror reflection in daylight. They and ε are means over polarisations. The film is free-standing and has that mean ε, and the sunlight is AM1.5G. The sphere is far smaller than the wavelength, and a value for a range is a mean over photon energy.", "The lowest plasmon is taken as the first energy at which ε₁ rises through zero with an ε₂ under 2, or under 5 if that zero is sharp. The strongest peak of energy loss can lie far higher. Over 8 eV ε₁ often grazes zero, so the plasmon can be many eV wide, and another zero could have counted. Its energy hasn't been tested against measurement."], "values": {"unscreened_plasma_energy_of_free_electrons_eV": 4.45, "least_unscreened_plasma_energy_over_polarisations_eV": 4.13, "polarisation_of_plasmon_and_onset": "across c", "lowest_plasmon_eV": 10.14, "interband_onset_eV": null, "reflectance_percent": {"450 nm": 59, "550 nm": 61, "633 nm": 65, "650 nm": 65}, "permittivity_at_633_nm": {"ε1": -9.9, "ε2": 18}, "interband_ε2": {"0.5 eV": 72, "0.75 eV": 48, "1 eV": 40, "1.25 eV": 35, "1.5 eV": 26, "2 eV": 18, "3 eV": 10, "5 eV": 4.1}, "plasmonic_quality_−ε1/ε2_at_633_nm": 0.54, "colour_CIELAB": {"L*": 83, "a*": 2, "b*": 2, "C*": 3}, "sunlight_absorbed_by_an_opaque_piece_percent": 33, "daylight_through_a_10_nm_film_percent": 27, "width_of_hyperbolic_range_eV": 0.0, "absorption_of_a_small_sphere_in_water_um2_per_um3": {"400 to 700 nm": 18, "700 to 1350 nm": 4.5}, "mean_interband_ε2_from_800_to_2500_nm": 42}, "structure": {"cell": {"a": 6.367, "c": 29.138}, "sites": [["Ba", "3a", 0, 0, 0], ["Ba", "6c", 0, 0, 0.1428], ["Au", "6c", 0, 0, 0.3366], ["In", "3b", 0, 0, 0.5], ["In", "18h", 0.1624, 0.8376, 0.2569]], "relaxed_in": "r²SCAN", "starting_structure": "a calculated one from the Alexandria database"}, "ground_state": {"method": "r²SCAN", "program": "dft", "energy_above_hull_meV_per_atom": 80, "magnetic_order": "none"}, "notes_on_the_results": {"notes": ["The free electrons' plasma energy is 4.45 eV (4.6 across c and 4.1 along c). The plasmon is given for light polarised across c, where the crystal conducts best. With the transitions between bands, the lowest plasmon lies at 10.14 eV, where that polarisation's ε₁ rises through zero and ε₂, with the free electrons' part, is 0.72.", "For light polarised across c, the ε₂ of the transitions between bands is already over 1 at 0.3 eV, the lowest energy that is looked at, so no onset is given. A clear window, in which it stays under 1 just above the plasmon, is looked for only where the plasmon lies under 5 eV.", "At 633 nm, depending on the polarisation, it reflects 62% across c and 71% along c, a contrast of 9 points.", "The absorption of a small sphere of it in water has no strong, clear peak between 0.5 and 5 eV, but rises to 130 μm² per μm³ by 5 eV. The sphere's plasmon needs ε₁ near −3.5 and a small ε₂."]}, "run_times": {"this_property": ["r²SCAN single point with independent-particle optics (12 atoms, 196 k-points, 190 bands, k·p interpolation between the k-points): 1.7 min on 4 vCPUs (AMD EPYC)."]}}